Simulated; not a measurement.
{"formula": "SrMn7O12", "space_group": "Im-3", "property": "band gap", "method": {"name": "HSE06, without phonons or spin–orbit coupling", "program": "dft", "known_error": "In our tests HSE06 and r²SCAN disagreed on which magnets are half-metals, as on Co₂MnSi and Co₂FeSi, and we have no test of one spin's gap against measurement."}, "notes": ["HSE06 exaggerates a metal's splitting of the spins, and can make a half-metal of one that really has no such gap, or no moments.", "The calculation keeps the crystal's symmetry, so it could miss a gap that needs orbitals or charges to order, or atoms to pair.", "The remaining notes are on the crystal's structure and ground state.", "r²SCAN+U can choose the wrong magnetic order, or give one to a crystal that really has none."], "caution": "The crystal's structure or ground state is in some doubt; see the notes after the results.", "values": {"band_gap_eV": 0.0, "gap_of_one_spin_eV": 4.77, "sizes_of_the_largest_moments_within_atomic_spheres_μB": {"Mn": 3.44}}, "structure": {"cell": {"a": 7.426}, "sites": [["Sr", "2a", 0, 0, 0], ["Mn", "6b", 0, 0.5, 0.5], ["Mn", "8c", 0.25, 0.25, 0.25], ["O", "24g", 0, 0.1799, 0.3116]], "relaxed_in": "r²SCAN+U (U = 1.7 eV on Mn)", "starting_structure": "a calculated one from the Materials Project"}, "ground_state": {"method": "r²SCAN+U", "program": "dft", "energy_above_hull_meV_per_atom": 0, "band_gap_eV": 0.0, "magnetic_order": "ferromagnetic", "kind_of_order_is_decided_in_this_method": false}, "notes_on_the_results": {"notes": ["It is a half-metal in HSE06: the minority spin has a gap of 4.77 eV, with the Fermi level about 2.6 eV above the gap's lower edge.", "In r²SCAN+U it is a half-metal too.", "The remaining notes are on the crystal's structure and ground state.", "The Mn ions lie on a symmetry axis and, by a rough count from the net moment, may have their d level partly filled, and no run started from a Jahn–Teller distortion that alternates from ion to ion. So r²SCAN+U could have missed a gap that needs such a distortion, or an order of the orbitals or charges.", "The ground state's Fermi level lies about 1.0 eV above a gap of about 0.4 eV, with 3 electrons between them for every 20 atoms.", "The crystal comes out as a metal with its U, which suits insulators: a U favours moments, and an order of charges or orbitals that would open a gap can be missed."]}, "run_times": {"this_property": ["HSE06 single point with band energies (20 atoms, 5×5×5 k-mesh, bands at 6 k-points, spin-polarised): 4.2 min on 16 vCPUs (AMD EPYC).", "HSE06 single point with band energies (20 atoms, 5×5×5 k-mesh, bands at 6 k-points, spin-polarised): 3.8 min on 32 vCPUs (AMD EPYC).", "PBEsol+U single point, 6 runs (20 atoms, 3×3×3 k-mesh, spin-polarised): 5 to 11 s each on 4 vCPUs (AMD EPYC), summing to 52 s.", "PBEsol+U search for the lowest filling of the orbitals (20 atoms, 3×3×3 k-mesh, spin-polarised, light settings): 76 s on 4 vCPUs (AMD EPYC).", "Together these used 3.3 vCPU-hours."]}}